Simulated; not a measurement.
{"subject": "A step of wet etching: the Si–H bond of Si(OSiH₃)(SiH₃)₂–H, attacked in water by HF₂⁻ with NH₄⁺, with 3 further water molecules", "context": "The cluster is a free molecule that stands for one site of silicon's native oxide, with no lattice to hold it. The etchant is met in buffered HF. Clusters and etchants are crossed systematically, so this needn't be a workable etch, and one step's rate isn't a film's etch rate.", "cluster_smiles": "[SiH3]O[Si:1]([SiH3])([SiH3])[H:2]", "etchant_smiles": "[F-:3].F.[NH4+]", "numbered_atoms": "1 is the centre, 2 leaves it, and 3 or an atom like it attacks. Protons on N, O, S and halogens are free to move, so the names are of the starting forms.", "total_charge": 0, "method": {"search": "A learned potential (OrbMol-v2), with a correction for the solvent that we fitted to DFT, searched at random for the complexes, intermediates and saddles, with protons passing directly or by way of the other molecules. It kept only paths on which the named etchant breaks the named bond, though a water may bind the centre too, and which leave the cluster's other bonds whole. So an attack by another of the molecules, on another bond or on a capping group may be faster. Most of that search ran on a quicker network that we taught to copy the potential, which then refined the lowest. All structures are closed shells, so no path by way of radicals, or of the solid's own electrons and holes, was searched.", "structures_and_vibrations": "B3LYP-D4 in PySCF, in a C-PCM continuum of water with SMD's radii (but at least 2 Å for metals), then converged the lowest candidates, followed each saddle downhill to both its ends by relaxations in short steps, and gave the vibrations, by differences of its forces. Its basis is def2-SVP on H to F, and def2-TZVP on heavier atoms without the main groups' f functions, with diffuse functions on N, chalcogens and halogens. Every structure, vibration and energy here is from DFT or beyond. ", "energies": "Final energies are single points by PySCF, in the def2-TZVPD basis with density fitting, in SMD's continuum of water at 25 °C, with SMD18's radii for Br and I and at least 2 Å for each metal. Elements past Kr have def2's scalar-relativistic core potentials, and there is no other relativity, no spin–orbit coupling and no counterpoise correction. The second continuum is C-PCM, with 1.2 times the van der Waals radii (1.32 Å for H, and at least 2.4 Å for metals) and no surface tensions. The values in a vacuum are on the same structures. There most ions with two or more negative charges don't bind their last electrons, which only the basis holds in. CCSD(T) is a composite estimate of its basis limit in a vacuum, with ωB97M-V's solvation energy added: Hartree–Fock in quadruple zeta, MP2's correlation extrapolated from triple and quadruple zeta (both by PySCF), and Psi4's DLPNO-CCSD(T) less its local MP2 in triple zeta, with its normal cut-offs, but for a tight one on pairs and looser ones on triples. The bases are jun-cc-pV(n+d)Z for H, B to F and Al to Cl, cc-pwCVnZ for the d block, and aug-cc-pwCVnZ less its highest diffuse shell for the heavier p block, with core potentials from Cu on. The d block's outer cores and the heavier p block's d shells are correlated, and other cores are frozen. On 14 small reactions of ours, the local approximation was 0.014 eV (0.6% of their mean size) from canonical CCSD(T) on average, and at most 0.04 eV (3%), and bound every complex a little too weakly.", "charges_and_bond_orders": "Charges, Wiberg's bond orders (both in intrinsic atomic orbitals) and frontier levels are ωB97M-V's in SMD. Atoms are numbered by their lines in that point's own structure, and angles are in degrees.", "free_energies": "A free energy adds to each method's energy the zero-point and thermal terms of a rigid rotor and harmonic oscillator, with Grimme's free-rotor entropy for soft modes, at 1 mol/L. Each state is the lowest arrangement that was found for it, with no symmetry number or entropy of conformers, so values are for one bond. Changes of conformer and of hydrogen bonds, the moves of protons away from an intermediate's centre or within the reactants' and products' complexes, and a metal's uptake of water are all taken to be fast.", "barriers_and_rates": "The barrier is the largest rise in free energy along the path, from the separate reactants, their complex, or any intermediate that is reached before that rise's top. B3LYP-D4, with estimated thermal terms, judges which minima off the path are so reached. But where such a minimum seemed deep enough to raise the barrier, and its way in lay within about 30 kJ/mol of that top, ωB97M-V at 25 °C settles it for all methods. Every method's barrier is along the path that is lowest by ωB97M-V, which needn't be its own lowest. Rates are Eyring's, with no tunnelling or recrossing. The continuum is that of pure water at 25 °C at every temperature, which is a rough stand-in for a hot or concentrated bath, and its own entropy is counted in the energy. Bringing molecules together costs a gas's entropy here, so a barrier from the separate reactants probably grows too fast with temperature, by roughly 15 kJ/mol in 100 K, and these rates give no reliable activation energy."}, "known_errors": "These calculations missed their check against measurements, in every method. On 31 measured rates of molecules in water, ωB97M-V's barriers are 13 kJ/mol (17%) off on average, which is over a hundredfold in rate. It orders 49 of 53 clearly different pairs of molecules' rates rightly, but its differences are about as far off as the measured ones are large. Against 19 etch rates of Si, Ge and their compounds, each taken as one site's barrier, it's 27 kJ/mol (30%) off, and orders only 16 of 21 clear pairs rightly, so it doesn't predict selectivities. Its 22 activation energies are 30 kJ/mol (51%) too low on average. No molecule tested an oxidation, fluoride's attack on Si, or any bond of Si or Ge but Si–O, and nothing tested HfO₂, ZrO₂, a low-k film or any III–V compound but AlN. For Si–Si and Si–H bonds, ωB97M-V's barriers are 4 kJ/mol (5%) off on average against five etch rates of silicon, in baths with no oxidant. In our own tests, three new searches in place of the one, with an earlier and less thorough way of following them up, moved 102 barriers by 4 kJ/mol (6%) on average, 13 of them by over 10, and by at most 26. Converging and vibrating the structures again in a triple-zeta basis on every atom moved 21 smaller cases' barriers by 1.2 kJ/mol (1.4%) on average, and by at most 4. The forces leave out the grid's response. Adding it, on a finer grid, moved 34 structures' free energies by 0.3 kJ/mol on average (0.4% of a typical barrier), and by at most 3.", "separate_reactants": {"about": "The zero of every level is the cluster alone at 1 mol/L, and the etchant together with its waters at 1 mol/L, each in the continuum. That leaves out the coming together of HF₂⁻ and NH₄⁺ from a dilute bath, whose free energy is +11 kJ/mol by ωB97M-V at 1 mol/L, from three waters round each.", "cluster": {"centre": "Si3", "centre's_charge": 0.69, "centre's_neighbours": [{"atoms": "Si3–H9", "group": "H, which leaves", "length_ang": 1.487, "bond_order": 0.92, "charge": -0.14}, {"atoms": "Si3–O2", "group": "O(Si)", "length_ang": 1.66, "bond_order": 0.72, "charge": -1.01, "hydrogen_bonds_accepted": 0, "angle_from_the_leaving_atom": 107}, {"atoms": "Si3–Si4", "group": "SiH₃", "length_ang": 2.354, "bond_order": 0.96, "charge": 0.35, "angle_from_the_leaving_atom": 109}, {"atoms": "Si3–Si5", "group": "SiH₃", "length_ang": 2.353, "bond_order": 0.96, "charge": 0.36, "angle_from_the_leaving_atom": 110}], "highest_filled_eV": -9.36, "lowest_empty_eV": 0.817}, "etchant_with_its_waters": {"molecules": "HF₂⁻ + NH₄⁺ + 3 H₂O", "highest_filled_eV": -11.541}}, "mechanism": "associative: the centre takes a new group, and the bond breaks afterwards", "lowest_path_found": [{"point": "the reactants' complex", "molecules": "Si₄H₁₀O + HF₂⁻ + NH₄⁺ + 3 H₂O", "free_energy_at_25_C_kJ_per_mol": {"ωB97M-V": 29.5, "PBE0-D3(BJ)": 27.4, "r²SCAN-D4": 29.1, "LC-ωPBE-D3(BJ)": 28.1, "ωB97M-V in C-PCM": 38.0}, "energy_without_thermal_terms_by_ωB97M-V_kJ_per_mol": -27.1, "centre": "Si3", "centre's_charge": 0.66, "centre's_neighbours": [{"atoms": "Si3–H6", "group": "H, which leaves", "length_ang": 1.489, "bond_order": 0.91, "charge": -0.14}, {"atoms": "Si3–O2", "group": "O(Si)", "length_ang": 1.673, "bond_order": 0.71, "charge": -0.99, "hydrogen_bonds_accepted": 1, "angle_from_the_leaving_atom": 108}, {"atoms": "Si3–Si4", "group": "SiH₃", "length_ang": 2.35, "bond_order": 0.97, "charge": 0.37, "angle_from_the_leaving_atom": 109}, {"atoms": "Si3–Si5", "group": "SiH₃", "length_ang": 2.356, "bond_order": 0.97, "charge": 0.36, "angle_from_the_leaving_atom": 109}], "imaginary_modes_counted_as_real_per_cm": ["2i"]}, {"point": "saddle 1", "what": "Between the two ends of its descents, Si3–F7 forms, H22 moves from O11 to F8 and H30 moves from F7 to O11.", "unstable_mode_per_cm": "452i", "that_mode_mostly_changes": ["F8–H22", "F7–H30", "O11–H22", "O11–H30"], "free_energy_at_25_C_kJ_per_mol": {"ωB97M-V": 45.3, "PBE0-D3(BJ)": 45.5, "r²SCAN-D4": 40.5, "LC-ωPBE-D3(BJ)": 42.8, "ωB97M-V in C-PCM": 49.0}, "energy_without_thermal_terms_by_ωB97M-V_kJ_per_mol": -4.0, "centre": "Si3", "centre's_charge": 0.65, "centre's_neighbours": [{"atoms": "Si3–H6", "group": "H, which leaves", "length_ang": 1.474, "bond_order": 0.93, "charge": -0.14}, {"atoms": "Si3–O2", "group": "O(Si)", "length_ang": 1.699, "bond_order": 0.65, "charge": -1.01, "hydrogen_bonds_accepted": 1, "angle_from_the_leaving_atom": 101}, {"atoms": "Si3–Si4", "group": "SiH₃", "length_ang": 2.345, "bond_order": 0.96, "charge": 0.37, "angle_from_the_leaving_atom": 114}, {"atoms": "Si3–Si5", "group": "SiH₃", "length_ang": 2.346, "bond_order": 0.96, "charge": 0.38, "angle_from_the_leaving_atom": 112}, {"atoms": "Si3–F7", "group": "F", "length_ang": 2.571, "bond_order": 0.09, "charge": -0.65, "hydrogen_bonds_accepted": 1, "angle_from_the_leaving_atom": 73}], "other_changing_bonds": [{"atoms": "F7–H30", "length_ang": 1.209, "bond_order": 0.35}, {"atoms": "F8–H22", "length_ang": 1.183, "bond_order": 0.37}, {"atoms": "O11–H22", "length_ang": 1.167, "bond_order": 0.47}, {"atoms": "O11–H30", "length_ang": 1.148, "bond_order": 0.49}], "other_imaginary_modes_counted_as_real_per_cm": ["4i"]}, {"point": "intermediate 1", "what": "an adduct", "molecules": "Si₄H₁₀OF⁻ + HF + NH₄⁺ + 3 H₂O", "free_energy_at_25_C_kJ_per_mol": {"ωB97M-V": 37.4, "PBE0-D3(BJ)": 43.2, "r²SCAN-D4": 37.9, "LC-ωPBE-D3(BJ)": 39.2, "ωB97M-V in C-PCM": 42.3}, "energy_without_thermal_terms_by_ωB97M-V_kJ_per_mol": -28.8, "centre": "Si3", "centre's_charge": 0.69, "centre's_neighbours": [{"atoms": "Si3–H6", "group": "H, which leaves", "length_ang": 1.482, "bond_order": 0.91, "charge": -0.16}, {"atoms": "Si3–O2", "group": "O(Si)", "length_ang": 1.853, "bond_order": 0.46, "charge": -1.01, "hydrogen_bonds_accepted": 2, "angle_from_the_leaving_atom": 89}, {"atoms": "Si3–Si4", "group": "SiH₃", "length_ang": 2.353, "bond_order": 0.95, "charge": 0.34, "angle_from_the_leaving_atom": 121}, {"atoms": "Si3–Si5", "group": "SiH₃", "length_ang": 2.348, "bond_order": 0.96, "charge": 0.36, "angle_from_the_leaving_atom": 118}, {"atoms": "Si3–F7", "group": "F", "length_ang": 1.892, "bond_order": 0.34, "charge": -0.66, "hydrogen_bonds_accepted": 1, "angle_from_the_leaving_atom": 86}]}, {"point": "saddle 2", "what": "Between the two ends of its descents, Si3–H6 breaks and H22 moves from F8 to H6.", "unstable_mode_per_cm": "299i", "that_mode_mostly_changes": ["H6–H22", "F8–H22", "Si3–H6"], "free_energy_at_25_C_kJ_per_mol": {"ωB97M-V": 63.7, "PBE0-D3(BJ)": 61.9, "r²SCAN-D4": 52.5, "LC-ωPBE-D3(BJ)": 67.8, "ωB97M-V in C-PCM": 71.2}, "energy_without_thermal_terms_by_ωB97M-V_kJ_per_mol": 8.0, "centre": "Si3", "centre's_charge": 0.97, "centre's_neighbours": [{"atoms": "Si3–H6", "group": "H₂, which leaves", "length_ang": 1.889, "bond_order": 0.3, "charge": -0.3}, {"atoms": "Si3–O2", "group": "O(Si)", "length_ang": 1.679, "bond_order": 0.68, "charge": -0.99, "hydrogen_bonds_accepted": 1, "angle_from_the_leaving_atom": 87}, {"atoms": "Si3–Si4", "group": "SiH₃", "length_ang": 2.341, "bond_order": 0.94, "charge": 0.36, "angle_from_the_leaving_atom": 77}, {"atoms": "Si3–Si5", "group": "SiH₃", "length_ang": 2.342, "bond_order": 0.94, "charge": 0.34, "angle_from_the_leaving_atom": 82}, {"atoms": "Si3–F7", "group": "F", "length_ang": 1.711, "bond_order": 0.47, "charge": -0.61, "hydrogen_bonds_accepted": 1, "angle_from_the_leaving_atom": 177}], "other_changing_bonds": [{"atoms": "H6–H22", "length_ang": 1.024, "bond_order": 0.4}, {"atoms": "F8–H22", "length_ang": 1.134, "bond_order": 0.41}]}, {"point": "the products' complex", "molecules": "Si₄H₉OF₂⁻ + NH₄⁺ + H₂ + 3 H₂O", "free_energy_at_25_C_kJ_per_mol": {"ωB97M-V": -74.1, "PBE0-D3(BJ)": -51.8, "r²SCAN-D4": -69.2, "LC-ωPBE-D3(BJ)": -62.5, "ωB97M-V in C-PCM": -69.4}, "energy_without_thermal_terms_by_ωB97M-V_kJ_per_mol": -117.7, "centre": "Si3", "centre's_charge": 1.13, "centre's_neighbours": [{"atoms": "Si3–H6", "group": "H₂, which leaves", "length_ang": 4.229, "bond_order": 0, "charge": 0.0}, {"atoms": "Si3–O2", "group": "O(Si)", "length_ang": 1.693, "bond_order": 0.67, "charge": -0.99, "hydrogen_bonds_accepted": 1}, {"atoms": "Si3–Si4", "group": "SiH₃", "length_ang": 2.354, "bond_order": 0.92, "charge": 0.32}, {"atoms": "Si3–Si5", "group": "SiH₃", "length_ang": 2.352, "bond_order": 0.93, "charge": 0.33}, {"atoms": "Si3–F7", "group": "F", "length_ang": 1.847, "bond_order": 0.37, "charge": -0.62, "hydrogen_bonds_accepted": 2}, {"atoms": "Si3–F8", "group": "F", "length_ang": 1.754, "bond_order": 0.45, "charge": -0.65, "hydrogen_bonds_accepted": 0}]}], "barrier": {"at_25_C_kJ_per_mol": {"ωB97M-V": 63.7, "PBE0-D3(BJ)": 61.9, "r²SCAN-D4": 52.5, "LC-ωPBE-D3(BJ)": 67.8, "ωB97M-V in C-PCM": 71.2}, "range_over_the_methods_kJ_per_mol": 18.7, "that_range_as_percent_of_ωB97M-V's_barrier": 29, "by_ωB97M-V_it_runs": "from the separate reactants to saddle 2", "its_parts_by_ωB97M-V_kJ_per_mol": {"energy_in_a_vacuum": 23.9, "the_continuum": -15.8, "zero_point_energy": 0.8, "thermal_enthalpy": 0.4, "minus_T_times_entropy": 54.5}, "the_same_rise_by_the_structures'_B3LYP-D4_kJ_per_mol": 82.4}, "rates": [{"celsius": 25, "barrier_by_ωB97M-V_kJ_per_mol": 63.7, "log10_of_the_rate_per_second_with_1_mol_per_L_of_etchant_with_its_parts_together": {"ωB97M-V": 1.6, "PBE0-D3(BJ)": 2.0, "r²SCAN-D4": 3.6, "LC-ωPBE-D3(BJ)": 0.9, "ωB97M-V in C-PCM": 0.3}}, {"celsius": 80, "barrier_by_ωB97M-V_kJ_per_mol": 73.9, "log10_of_the_rate_per_second_with_1_mol_per_L_of_etchant_with_its_parts_together": {"ωB97M-V": 1.9, "PBE0-D3(BJ)": 2.2, "r²SCAN-D4": 3.6, "LC-ωPBE-D3(BJ)": 1.3, "ωB97M-V in C-PCM": 0.8}}], "net_reaction": {"about": "That bond's reaction with the neutral reagent, between separate molecules in the continuum with no explicit water, each at 1 mol/L but for water, which is pure. Against eight measured equilibria, ωB97M-V's net reactions are 28 kJ/mol (109%) too favourable for the four in which HF replaces a borate's OH, and 6 (47%) off on average for the rest. Against the NBS tables (Wagman et al., J. Phys. Chem. Ref. Data 11, Suppl. 2, 1982), ωB97M-V in SMD hydrates a lone HF 14 kJ/mol (43%) too weakly, and a water 4 kJ/mol (16%) too strongly, which by itself makes the side with HF too high.", "smiles": "F + [SiH3]O[SiH]([SiH3])[SiH3] >> F[Si]([SiH3])([SiH3])O[SiH3] + [H][H]", "free_energy_at_25_C_kJ_per_mol": {"ωB97M-V": -105.6, "PBE0-D3(BJ)": -94.9, "r²SCAN-D4": -110.8, "LC-ωPBE-D3(BJ)": -99.3, "CCSD(T)": -103.2, "ωB97M-V in C-PCM": -110.2}, "energy_without_thermal_terms_by_ωB97M-V_kJ_per_mol": -102.0}, "starts_in_the_search": 9232, "series": ["Si–H, with SiH₃ or OSiH₃ on the centre, in which what changes is the number of OSiH₃ groups on the centre", "Si(OSiH₃)(SiH₃)₂–H with each etchant"], "structures_ang": {"the separate cluster": ["Si -1.988 0.115 1.607", "O -0.361 0.259 1.408", "Si 0.910 0.146 0.347", "Si 0.977 -1.999 -0.621", "Si 0.717 1.803 -1.314", "H -2.421 -1.257 1.243", "H -2.692 1.095 0.742", "H -2.300 0.384 3.029", "H 2.152 0.371 1.133", "H 2.162 -2.101 -1.514", "H 1.068 -3.056 0.421", "H -0.248 -2.240 -1.430", "H 0.690 3.165 -0.717", "H -0.537 1.604 -2.089", "H 1.871 1.711 -2.247"], "the reactants' complex": ["Si -1.699 -0.457 1.550", "O -0.190 -1.080 1.256", "Si 1.294 -1.168 2.023", "Si 3.009 -1.008 0.425", "Si 1.500 0.541 3.631", "H 1.382 -2.488 2.708", "F -2.152 1.229 -2.804", "F -2.273 2.647 -0.990", "N 0.479 0.581 -2.265", "O -0.161 -2.072 -1.471", "O -2.646 -1.378 -2.465", "O 0.314 2.445 -0.117", "H -2.359 -0.248 0.247", "H -1.560 0.827 2.279", "H -2.479 -1.412 2.374", "H 2.918 0.284 -0.304", "H 2.943 -2.118 -0.561", "H 4.316 -1.068 1.132", "H 2.844 0.444 4.259", "H 0.462 0.427 4.690", "H 1.368 1.872 2.979", "H -2.242 1.991 -1.829", "H -0.432 0.860 -2.685", "H 1.246 0.721 -2.930", "H -0.214 -1.895 -0.513", "H 0.622 1.171 -1.419", "H 0.408 -0.425 -1.994", "H -1.077 -1.924 -1.809", "H -2.855 -1.752 -3.334", "H -2.520 -0.410 -2.623", "H 0.402 2.294 0.836", "H -0.647 2.569 -0.278"], "saddle 1": ["Si 2.861 0.742 -2.098", "O 1.644 0.319 -1.073", "Si 0.341 1.040 -0.254", "Si -1.284 1.530 -1.872", "Si 1.107 2.939 0.892", "H -0.037 -0.043 0.672", "F -1.740 1.851 1.020", "F -1.232 -1.382 3.134", "N 0.743 -2.461 -0.508", "O 1.017 -2.484 2.289", "O -2.562 -0.296 1.530", "O -2.071 -2.115 -0.580", "H 3.081 -0.376 -3.045", "H 2.496 1.971 -2.847", "H 4.107 0.993 -1.334", "H -0.750 1.247 -3.237", "H -2.516 0.714 -1.706", "H -1.664 2.966 -1.838", "H 2.527 3.226 0.536", "H 0.309 4.142 0.541", "H 1.046 2.745 2.365", "H -1.913 -0.825 2.343", "H 0.926 -2.513 0.523", "H 1.224 -1.633 -0.892", "H 1.080 -3.308 -0.975", "H -0.290 -2.359 -0.645", "H 0.189 -2.047 2.619", "H 1.740 -1.911 2.589", "H -3.480 -0.245 1.841", "H -2.186 0.763 1.299", "H -2.288 -1.450 0.111", "H -2.427 -1.742 -1.401"], "intermediate 1": ["Si 1.474 -1.196 2.219", "O 0.847 -0.318 0.974", "Si 0.284 -0.843 -0.711", "Si -1.352 -2.356 0.045", "Si 2.356 -1.651 -1.464", "H -0.070 0.565 -1.006", "F -0.382 -1.248 -2.434", "F -2.914 1.270 0.024", "N -2.602 0.334 -2.600", "O -1.166 1.441 1.634", "O 0.246 3.700 1.258", "O 2.263 2.028 0.488", "H 2.836 -0.705 2.549", "H 1.560 -2.633 1.845", "H 0.615 -1.062 3.422", "H -2.699 -1.987 -0.476", "H -1.064 -3.731 -0.453", "H -1.458 -2.438 1.530", "H 2.241 -3.050 -1.962", "H 3.409 -1.641 -0.408", "H 2.862 -0.826 -2.598", "H -2.126 1.341 0.726", "H -2.712 0.697 -1.631", "H -1.767 -0.297 -2.648", "H -3.444 -0.186 -2.868", "H -2.477 1.121 -3.247", "H -0.716 2.327 1.542", "H -0.449 0.783 1.450", "H 1.064 3.199 1.009", "H 0.471 4.169 2.076", "H 1.804 1.178 0.687", "H 3.066 2.015 1.030"], "saddle 2": ["Si 1.461 2.149 0.533", "O 0.924 0.638 0.951", "Si 1.293 -0.924 0.456", "Si 3.553 -1.511 0.296", "Si -0.284 -2.016 -0.889", "H 1.807 -0.163 -1.195", "F 0.906 -1.638 1.962", "F 0.950 0.647 -3.003", "N -3.102 0.968 -0.597", "O -1.357 1.965 -2.566", "O -1.703 -1.903 2.901", "O -1.790 0.669 1.841", "H 2.912 2.118 0.238", "H 0.722 2.660 -0.643", "H 1.200 3.028 1.696", "H 3.737 -2.283 -0.963", "H 4.406 -0.295 0.221", "H 4.052 -2.346 1.426", "H 0.441 -2.721 -1.980", "H -1.094 -3.022 -0.148", "H -1.222 -1.050 -1.515", "H 1.394 0.225 -2.049", "H -3.865 1.643 -0.484", "H -3.494 0.076 -0.918", "H -2.617 0.824 0.328", "H -2.422 1.324 -1.313", "H -0.515 1.472 -2.713", "H -1.074 2.852 -2.296", "H -1.740 -1.939 3.869", "H -0.751 -1.941 2.683", "H -1.890 -0.218 2.258", "H -0.839 0.711 1.615"], "the products' complex": ["Si 1.027 -1.608 -2.332", "O 0.579 -0.558 -1.135", "Si -0.322 0.875 -1.185", "Si -2.629 0.658 -1.602", "Si 0.835 2.849 -0.642", "H -1.983 3.914 1.241", "F -0.757 0.591 0.587", "F 0.060 1.140 -2.876", "N -1.070 -2.140 1.106", "O 2.447 -0.642 1.006", "O 0.849 0.812 2.771", "O 1.494 -3.113 1.656", "H -0.130 -1.939 -3.198", "H 2.126 -1.059 -3.161", "H 1.503 -2.838 -1.655", "H -3.387 1.767 -0.957", "H -2.996 0.657 -3.045", "H -3.144 -0.612 -1.011", "H 0.193 4.019 -1.307", "H 2.228 2.769 -1.171", "H 0.927 3.161 0.810", "H -2.345 3.490 0.723", "H -1.733 -2.324 1.866", "H -0.133 -2.558 1.342", "H -1.428 -2.563 0.244", "H -0.971 -1.116 0.965", "H 1.834 -0.564 0.246", "H 2.018 -0.092 1.701", "H 1.113 1.736 2.899", "H 0.200 0.838 2.035", "H 1.951 -2.249 1.482", "H 1.646 -3.299 2.595"]}, "run_times": ["search by a learned potential (OrbMol-v2) plus a model of solvation (32 atoms): 924 s on 32 vCPUs (AMD EPYC).", "convergence of saddles, with the descents to their ends, by B3LYP-D4 in C-PCM water, in PySCF, 2 runs (32 atoms): 803 to 837 s each on 16 vCPUs (AMD EPYC).", "relaxation of the lowest candidates by B3LYP-D4 in C-PCM water, in PySCF, 3 runs (32 atoms): 545 to 576 s each on 16 vCPUs (AMD EPYC).", "vibrations by B3LYP-D4 in C-PCM water, in PySCF, 5 runs (32 atoms): 692 to 1,120 s each on 32 vCPUs (AMD EPYC).", "search by a learned potential (OrbMol-v2) plus a model of solvation, 3 runs (15 to 17 atoms): 147 to 483 s each on 16 vCPUs (AMD EPYC).", "relaxation of the lowest candidates by B3LYP-D4 in C-PCM water, in PySCF, 5 runs (2 to 17 atoms): 12 to 197 s each on 4 vCPUs (AMD EPYC).", "vibrations by B3LYP-D4 in C-PCM water, in PySCF, 3 runs (15 to 17 atoms): 118 to 179 s each on 16 vCPUs (AMD EPYC, Intel Xeon).", "search by a learned potential (OrbMol-v2) plus a model of solvation, 2 runs (2 atoms): 11 to 13 s each on 4 vCPUs (AMD EPYC).", "vibrations by B3LYP-D4 in C-PCM water, in PySCF, 2 runs (2 atoms): 4 to 7 s each on 4 vCPUs (AMD EPYC).", "def2-TZVPD single points in PySCF, in four functionals in SMD water, and in ωB97M-V also in C-PCM and a vacuum, 5 runs (32 atoms): 473 to 772 s each on 8 vCPUs (AMD EPYC).", "def2-TZVPD single points in PySCF, in four functionals in SMD water, and in ωB97M-V also in C-PCM and a vacuum, 5 runs (2 to 17 atoms): 5 to 171 s each on 4 vCPUs (AMD EPYC)."]}